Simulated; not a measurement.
{"formula": "C3H3MnNaO6", "space_group": "P2_13", "property": "altermagnetism and spin splitting", "method": {"name": "r²SCAN+U+rVV10 (U = 1.7 eV on Mn)", "program": "dft", "known_error": "Its classing of a given order agreed with a second analysis for all 137 antiferromagnets in our tests, and r²SCAN overstated the largest splitting by 40% in the one metal that we set against photoemission (Yang et al., arXiv:2405.12575)."}, "notes": ["These values belong to the calculated collinear order, which may well not be the real one, and another order would have others.", "The remaining notes are on the crystal's structure and ground state.", "In our tests on oxides of divalent Mn or Ni, the gap in r²SCAN with a U was mostly too narrow, by up to 1.8 eV.", "r²SCAN+U+rVV10 can choose the wrong magnetic order, or give one to a crystal that really has none."], "caution": "Some of these results are doubtful; see the notes after them.", "values": {"is_altermagnet": true, "largest_spin_moment_within_a_sphere_μB": 4.3, "wave_type": "d", "mean_splitting_in_the_top_1_eV_of_filled_states_eV": 0.002, "mean_splitting_in_the_bottom_1_eV_of_empty_states_eV": 0.012, "largest_splitting_in_those_filled_states_eV": 0.012, "is_clearly_below_other_sorts_of_order": false, "best_other_order_less_best_altermagnet_meV_per_magnetic_atom": 0.0}, "structure": {"cell": {"a": 9.063}, "sites": [["Na", "4a", 0.0603, 0.0603, 0.0603], ["Mn", "4a", 0.6236, 0.6236, 0.6236], ["H", "12b", -0.0031, 0.9346, 0.7125], ["C", "12b", 0.0203, 0.2096, 0.3896], ["O", "12b", 0.0403, 0.0947, 0.3155], ["O", "12b", 0.0472, 0.8228, 0.1535]], "relaxed_in": "r²SCAN+U+rVV10 (U = 1.7 eV on Mn)", "starting_structure": "a measured one from the Crystallography Open Database"}, "ground_state": {"method": "r²SCAN+U+rVV10", "program": "dft", "energy_above_hull_meV_per_atom": 138, "magnetic_order": "antiferromagnetic", "kind_of_order_is_decided_in_this_method": false}, "notes_on_the_results": {"notes": ["In the calculated order, spins are opposed in 2/3 of the Mn–Mn pairs at 5.55 Å. The real crystal's pattern can be another.", "It is an altermagnet, of d-wave type. No translation or inversion takes one spin's atoms to the other's, but a twofold screw rotation does. So the two spins' bands are split, with a sign that changes across two surfaces through Γ. Of the orders that were searched, the best that isn't an altermagnet lies within 0.5 meV per Mn of it, which is too close to rank. That compares the best order of each sort on the structure and k-points of the search's rougher runs, and so leaves out what each gains by relaxing. An order that alternates from cell to cell is no altermagnet. For each of the 7 distinct ways to double the cell, the one that is most like this order was also run, with no atom moved from this order's own relaxed structure. The lowest of those, which alternates across the (100) planes, lies within 0.5 meV per Mn of it, which is too close to rank. The energy that is given for the best other order counts the lowest of the doubled cells too.", "The splittings leave out spin–orbit coupling, and are between each band and the same band of the other spin at its k-point. A mean splitting is over a mesh of 251 k-points that is skewed to keep off the planes where symmetry allows no splitting. The largest splitting found in the top 1 eV of the filled states is 0.012 eV, between −0.11 and −0.10 eV from the valence top, at a point near k = (0.2, 0.2, 0). Bands are paired in order of energy, which understates a splitting where they cross. Here k is in the reciprocal axes of the conventional cell.", "The remaining notes are on the crystal's structure and ground state.", "Its volume ends 7% smaller than in the measured structure from which it began.", "The magnetic order is undecided, since the lowest states are too close to rank with confidence.", "The gap depends on the order: in r²SCAN+U+rVV10 and on the same k-points, another state, with a net moment of 5.0 μB per formula unit, has a gap that is 0.09 eV narrower."]}, "run_times": {"this_property": ["r²SCAN+U+rVV10 single point with band energies (56 atoms, 54 k-points, bands at 125 k-points, spin-polarised): 5.4 min on 16 vCPUs (AMD EPYC).", "r²SCAN+U+rVV10 single point, 8 runs (spin-polarised): from 17 s to 76 s (both of those: 112 atoms, 16 k-points) on 16 vCPUs (AMD EPYC), summing to 7.8 min.", "Together these used 3.5 vCPU-hours."]}}